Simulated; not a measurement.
{"formula": "Ba2NiFe10Sn2O22", "space_group": "P-3m1", "property": "Mössbauer parameters", "of": {"nucleus": "119Sn"}, "method": {"name": "r²SCAN", "program": "dft", "known_error": "In our tests its isomer shifts missed 27 measured ones by 0.12 mm/s on average, and its splittings were typically a quarter off, and too large for tin(II)."}, "notes": ["The parameters are for atoms at rest. Velocities are for the γ ray of 23.87 keV. They are calculated without the U, on the structure and in the magnetic order that r²SCAN+U gave. The splitting has the sign of eQVzz, for the excited level's tabulated quadrupole moment Q of −132 mb (Stone, IAEA, INDC(NDS)-0833, 2021).", "The hyperfine field rests on the calculated magnetic order, leaves out its orbital and dipolar parts, and isn't given as a value. At Sb in Pd₂MnSb it was 15% too large (Phys. Rev. C 13, OSTI 7362589).", "The isomer shift is against CaSnO₃ or SnO₂, from the density at the nucleus by a straight line that is fitted to the measured shifts of 27 sites. How well it ranks similar crystals hasn't been tested.", "Spin–orbit coupling is left out, which can move the gradients at and beside Sn. In our tests it moved some heavy elements' by next to nothing, and Bi's in Bi₂Se₃ by over half.", "The gradients are those of the magnetic state, whose order, uneven filling of the orbitals or slight distortion can give a site a gradient or an asymmetry that the structure's symmetry forbids.", "The remaining notes are on the crystal's structure and ground state.", "In our tests on oxides, the gap in r²SCAN with a U missed measured ones by 0.5 eV on average, and was about as often too wide as too narrow.", "r²SCAN+U can choose the wrong magnetic order, or give one to a crystal that really has none."], "caution": "The crystal's structure or ground state is in some doubt; see the notes after the results.", "structure": {"cell": {"a": 5.937, "c": 14.319}, "sites": [["Ba", "2d", "1/3", "2/3", 0.425], ["Ni", "1a", 0, 0, 0], ["Fe", "2c", 0, 0, 0.3751], ["Fe", "2d", "1/3", "2/3", 0.9534], ["Fe", "6i", 0.169, 0.831, 0.1704], ["Sn", "2d", "1/3", "2/3", 0.6802], ["O", "2c", 0, 0, 0.2408], ["O", "2d", "1/3", "2/3", 0.0879], ["O", "6i", 0.1584, 0.8416, 0.913], ["O", "6i", 0.1748, 0.8252, 0.5915], ["O", "6i", 0.4944, 0.5056, 0.2438]], "relaxed_in": "r²SCAN+U (U = 2.4 eV on Ni and 2.5 eV on Fe)", "starting_structure": "a calculated one from the Open Quantum Materials Database"}, "values": {"sites": {"Sn": {"isomer_shift_mm_per_s": 0.15, "quadrupole_splitting_mm_per_s": -0.11, "Vzz_1e21_V_per_m2": 1.3, "asymmetry": 0, "Vzz_axis": "along c", "contact_hyperfine_field_T": null}}}, "ground_state": {"method": "r²SCAN+U", "program": "dft", "energy_above_hull_meV_per_atom": 0, "magnetic_order": "ferrimagnetic", "kind_of_order_is_decided_in_this_method": false}, "notes_on_the_results": {"notes": ["At Sn the calculation gives a contact hyperfine field of −4.3 T, counted as positive along the crystal's net spin moment.", "By Löwdin's projections, Sn's valence shell holds 0.81 s and 1.50 p electrons, of which the p orbital along the axis of Vzz holds 0.50 electrons, and the two across it 0.50 each on average. These counts move charge from anions to cations, so they compare only between sites with like neighbours, and to about 0.03 electron. In our tests an imbalance of under 0.2 electron followed the gradient poorly. In a few test crystals an s electron was worth about +3.6 mm/s of shift, and a p electron −0.4.", "The remaining notes are on the crystal's structure and ground state.", "The magnetic order is undecided, since the lowest states are too close to rank with confidence."]}, "run_times": {"this_property": ["r²SCAN single point, 2 runs (37 atoms, spin-polarised): 13 s (36 k-points) and 30 s (144 k-points) on 16 vCPUs (AMD EPYC).", "r²SCAN single point with electric field gradients (37 atoms, 144 k-points, spin-polarised): 78 s on 16 vCPUs (AMD EPYC).", "r²SCAN single point (37 atoms, 144 k-points, spin-polarised): 1.7 min on 16 vCPUs (AMD EPYC).", "Together these used 59 vCPU-minutes."]}}